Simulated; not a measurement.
{"formula": "RhNb3S6", "space_group": "P-1", "property": "orbital make-up of the electronic states", "method": {"name": "r²SCAN, with Löwdin's projections of the states", "program": "our DFT code", "known_error": "In our tests on 61 crystals, our DFT code and VASP agreed within 0.05 eV on a centre and 1 point on a share nine times in ten, but another choice of orbitals often changes a share by 10 to 60% of itself, and typically moves a centre by 0.1 eV, or by 0.3 for an early metal's d and 0.7 for a metal's p."}, "notes": ["Our DFT code projects the states on free atoms' orbitals, made orthogonal by Löwdin's method, and our own script averages over energy, so counts and shares are approximate.", "A shell's centre is the mean energy of the middle 80% of its filled states, over all its element's atoms, and its marks are the means around their 10% and 90% points. Its count includes its share of the bonds, so a formally empty shell has one too.", "Energies are from the Fermi level, and states are counted down to −12 eV, or −17 for Nb 4d and S 3p. A shell may have gaps between its marks, so its centre is a mean and needn't be a level. Weight in a distant band can pull a mark far out, and the centre too.", "Densities of states are of both spins, and are converged to about 5%, except beside narrow peaks and in dips. Those at the Fermi level are averaged over about 0.1 eV, so beside a steep edge they take in its tail.", "The rest of the states lies in shells that aren't named, such as most elements' outer s, or in no orbital, as between the atoms. Most metals' empty p shells aren't projected on, so their neighbours' counts and shares take in part of that weight."], "structure": {"cell": {"a": 5.86, "b": 5.934, "c": 6.752, "alpha": 89.61, "beta": 65.05, "gamma": 60.37}, "sites": [["Rh", "1a", 0, 0, 0], ["Nb", "1g", 0, 0.5, 0.5], ["Nb", "2i", 0.3776, 0.7775, 0.4853], ["S", "2i", 0.1635, 0.2406, 0.755], ["S", "2i", 0.155, 0.0835, 0.2554], ["S", "2i", 0.4983, 0.5896, 0.7765]], "relaxed_in": "r²SCAN", "starting_structure": "a calculated one from the Alexandria database"}, "values": {"filled_shells": {"Rh 4d": {"electrons_per_atom": 8.0, "centre_eV": -3.18, "lower_mark_eV": -6.0, "upper_mark_eV": -1.1}, "Nb 4d": {"electrons_per_atom": 4.1, "centre_eV": null, "lower_mark_eV": null, "upper_mark_eV": -0.5}, "S 3p": {"electrons_per_atom": 4.4, "centre_eV": -4.37, "lower_mark_eV": -6.4, "upper_mark_eV": -1.9}}, "states_at_the_fermi_level_per_eV_per_atom": 0.25, "mean_states_per_eV_per_atom_in_ranges_from_the_fermi_level": {"−1.5 to 0 eV": 0.42, "−0.3 to 0 eV": 0.43, "0 to 0.3 eV": 0.38, "0 to 1.5 eV": 0.54}, "shares_at_the_fermi_level_percent": {"Nb 4d": 55, "S 3p": 23, "Rh 4d": 15, "the rest": 6}, "states_at_the_fermi_level_per_eV_per_atom_of_its_element": {"Rh 4d": 0.38, "Nb 4d": 0.46, "S 3p": 0.095}}, "ground_state": {"method": "r²SCAN", "program": "our DFT code", "energy_above_hull_meV_per_atom": 90, "magnetic_order": "none"}, "notes_on_the_results": {"notes": ["Part of Nb 4d lies far down, among the s bands, which pull its lower mark down to −9.5 eV, and can pull its centre too, which comes out at −3.53 eV, so neither is given as a value.", "Within 1.5 eV of the Fermi level the density of states, per eV and atom and averaged over about 0.1 eV, is highest (0.70) at +1.15 eV. Within 1.5 eV of the Fermi level it is lowest (0.25) at the Fermi level.", "The remaining notes are on the crystal's structure and ground state.", "The crystal lies 90 meV per atom above another structure of this formula, one built by analogy with a form of CoNb₃S₆, in space group P6_322."]}, "run_times": {"this_property": ["Our DFT code, r²SCAN single point with density of states (10 atoms, 294 k-points, 2,002-point k-mesh for the density of states): 64 s on 16 vCPUs (Intel Xeon)."]}}